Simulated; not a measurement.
{"property": "capture of carriers at a defect's level", "host": "β-Si₃N₄", "formula": "Si3N4", "space_group": "P6_3/m", "defect": "an interstitial Ta", "symbol": "Ta_i", "level": "(0/-1)", "series": ["Capture at the levels of Ta_i in β-Si₃N₄", "Capture at the (0/-1) level of Ta_i in β-Si₃N₄, alone and with a neighbouring defect", "Capture at the (0/-1) level of interstitials in β-Si₃N₄", "Capture at the (0/-1) level of interstitial Ta, in several hosts"], "method": "Every value is calculated by DFT, and not measured, in our plane-wave PAW DFT code. Each is under its method's name: the screened hybrid HSE06; DD-r²SCAN, which is r²SCAN with a share of 1/ε∞ = 0.248 of unscreened exact exchange; the middle-range hybrid HISS; or plain r²SCAN, whose gap is too narrow. The cell has 168 sites, on r²SCAN's lattice, with one mean-value k-point and smooth cutoffs centred on 480 eV (HSE06 and HISS) and 510 eV (DD-r²SCAN and r²SCAN). Each charge's start came from a search of many sites, shapes and spins in r²SCAN and HSE06. HSE06 relaxed those starts. To find two states that a downhill path joins, one charge's structure is then given the other charge and relaxed. Each method relaxed both states at those spins, and followed each along the line through the minima, with closed shells kept unpolarised. Lower electronic states were searched for at both minima's structures, and not at the other points. The points take a looser SCF tolerance than the default, which moved a test's energy by under 0.2 meV. Where the carrier leaves its orbital on the defect, the difference of the two curves is extended as a straight line. Levels have Kumagai and Oba's correction (Phys. Rev. B 89, 195205), and count from that method's own band edges. The ions beyond the cell are added, as a second vibration that a point charge displaces, to the relaxation energies, Huang–Rhys factors, light, barriers and cross-sections. Cross-sections follow Alkauskas, Yan and Van de Walle (Phys. Rev. B 90, 075202), on each method's anharmonic curves. All take HSE06's electron–phonon coupling with the bands within 26 meV of the edge, uncorrected for the cell's charge, and a point charge's Sommerfeld factor at HSE06's harmonic mean mass. That analysis is by our own code. There is no spin–orbit coupling, dispersion term, vibrational entropy or narrowing of the gap by vibrations.", "lab_check": {"result": "This kind missed most of the marks that were set before it was compared with measurements. Only its levels passed. The figures are HSE06's, mostly for Si, Ge and GaN, and no gate oxide or silicon nitride was checked.", "levels": "Passed in HSE06 and DD-r²SCAN, and missed in the other two. 55 of 57 were found, and missed by 0.13 eV on average (10% of the gap), and by up to 0.67. DD-r²SCAN's missed by 0.13, HISS's by 0.18 and r²SCAN's by 0.28. Differences within a host missed by 0.14 eV, which is 90% of their mean size, though those over 0.2 eV had the right sign in 93% of pairs. The only three in oxides (Ga₂O₃ and ZnO) were all about 0.4 eV too shallow (34 to 71% of their depth). HSE06's gaps of GaN and AlN are 8% too narrow, and the other hybrids' 5 to 16% too wide. Oxides' gaps may be further off.", "relaxation_energies": "Missed. 20 were too large by 0.17 eV on average (53% of the measured mean), as an offset and not a factor, and the other hybrids' were larger still. In GaN about 0.07 eV of that comes from how the measured ones are defined. Changes within a host were good to 28%, and those over 0.1 eV had the right sign in 96% of pairs. Ten phonon energies were 37% too low, largely as they leave out the ions beyond the cell.", "light": "Missed. All 16 energies were too low, by 0.45 eV on average (17%; DD-r²SCAN's missed by 12% and HISS's by 11%) and by up to 1.3 in ZnO, though changes over 0.2 eV within a host all had the right sign. Ten widths in GaN were within 11% on average, but their order was unreliable.", "cross_sections": "Missed badly. 30 of 44 got a value. The 16 that release under three times their relaxation energy were off by a median factor of 10, and by up to 10⁵. The other 14 were off by a median factor of about 6,000, and by up to 10¹⁰ or more, nearly all too low, as were all 7 at attractive centres.", "barriers": "Missed. The cross-sections' own had a value for only 11, which missed by 0.02 eV on average, or as much as their size. Of the 16 classical barriers on the curves, 8 were under 0.1 eV, and the rest were 0.12 to 2.3 eV. So a high barrier or a small cross-section here doesn't show that the real capture is slow."}, "known_error": "A random sample, of 69 levels of 25 defects, was repeated in HSE06 in a cell about twice as large, at one k-point. In gaps over 2 eV the levels moved by 0.3% of the gap on average, the relaxation energies by 1.5% of their mean and the barriers by 5% of theirs. In narrower gaps those were 1.3%, 7% and 27%, the last mostly in a few cases. Cross-sections typically moved under twofold, but at worst by over 10⁵ (in Ge). By the later, fuller set of those repeats, about one in nine distances between the minima, and one in seven Huang–Rhys factors, moved by 10% or more. Searching 26 crossings in all coordinates changed their barriers by about 20% of their mean, and lowered 5 by over 0.1 eV. In a small cell, VASP's HSE06 repeated 172 sums of the two relaxation energies to 0.3% of their mean in the wider gaps, and to 0.5% in the narrower. In one more it ended in another electronic state, and was 55% higher. A barrier that rests on an extended curve is rough. Searching 47 defects again, with three times the random moves, found a state that was over 0.1 eV lower at 5 of their 154 stable charges (3%), all in oxides.", "definitions": "Q is the mass-weighted distance along the straight line from the higher charge's minimum (x = 0) to the lower's (x = 1). A charge's relaxation energy is its energy at the other's structure above its own minimum. Its phonon energy is from the cell's curvature along Q about that minimum, and its Huang–Rhys factor counts the phonons in its relaxation. A barrier on the curves is the least classical energy at which the two states meet, with the carrier at its band's edge. Tunnelling or a crossing off the line can make a real activation energy far lower, and a repulsive centre's field adds to it. Marcus's is (released − λ)²/4λ, for the mean relaxation energy λ, where the two are within twofold. A capture is inverted if it releases more than the final charge's relaxation energy. Light's energies are vertical ones, between the level and that band's edge. They're given where they lie in the gap and both charges keep the carrier on the defect, and don't show that it glows. A width is at half height, for a Gaussian. It takes one vibration along the line for all those in the cell, and so is narrower than they would give wherever soft and stiff ones both take part. A cross-section is for direct capture by many phonons alone, into one final structure, and is the coefficient over √(3kT/m), with the density-of-states mass. It leaves out capture through excited or hydrogen-like states, other vibrations, Auger capture and light, so a real one can be far larger. The carrier is taken to be in its band, though many oxides trap holes by themselves. A host's atom between the sites, with an empty site beside it, has sometimes just swung aside by about 1 Å, with its bonds whole. A small v is a vacancy.", "notes_with_values_in_HSE06_unless_they_name_another_method": ["Some of these results are doubtful; see the notes after them."], "band_gap_eV": {"HSE06": 5.77, "DD-r²SCAN": 6.95, "HISS": 6.62, "r²SCAN": 4.99}, "level_above_valence_band_eV": {"HSE06": 5.22, "DD-r²SCAN": 5.96, "HISS": 6.0, "r²SCAN": 4.51}, "distance_between_the_minima_u½Å": {"HSE06": 0.76, "DD-r²SCAN": 0.74, "HISS": 0.72, "r²SCAN": 0.75}, "longest_move_of_an_atom_Å": {"HSE06": 0.05, "DD-r²SCAN": 0.05, "HISS": 0.05, "r²SCAN": 0.05}, "part_of_each_relaxation_energy_from_ions_beyond_the_cell_eV": 0.21, "states": [{"charge": 0, "net_spin_μB": 1, "structure_in_HSE06": "One Ta lies between the sites, with 6 N at 2.44 Å and 6 Si at 2.76 Å. Only an atom's twelve nearest neighbours are counted, and others may be as near as the last.", "relaxation_energy_eV": {"HSE06": 0.48, "DD-r²SCAN": 0.5, "HISS": 0.5, "r²SCAN": 0.47}, "phonon_energy_meV": {"HSE06": 63, "DD-r²SCAN": 67, "HISS": 69, "r²SCAN": 63}, "Huang_Rhys_factor": {"HSE06": 5.9, "DD-r²SCAN": 6.0, "HISS": 5.8, "r²SCAN": 5.8}}, {"charge": -1, "net_spin_μB": 0, "structure_in_HSE06": "One Ta lies between the sites, with 6 N at 2.46 to 2.47 Å and 6 Si at 2.75 Å. Only an atom's twelve nearest neighbours are counted, and others may be as near as the last.", "relaxation_energy_eV": {"HSE06": 0.45, "DD-r²SCAN": 0.47, "HISS": 0.47, "r²SCAN": 0.44}, "phonon_energy_meV": {"HSE06": 60, "DD-r²SCAN": 64, "HISS": 66, "r²SCAN": 59}, "Huang_Rhys_factor": {"HSE06": 5.7, "DD-r²SCAN": 5.7, "HISS": 5.6, "r²SCAN": 5.5}}], "electron_capture": {"reaction": "Ta_i(0) + e⁻ → Ta_i(-1)", "centre": "neutral", "energy_released_eV": {"HSE06": 0.55, "DD-r²SCAN": 0.99, "HISS": 0.62, "r²SCAN": 0.48}, "barrier_on_the_curves_eV": {"HSE06": 0.01, "HISS": 0.01, "r²SCAN": 0.0}, "Marcus's_barrier_eV": {"HSE06": 0.0, "DD-r²SCAN": 0.13, "HISS": 0.01, "r²SCAN": 0.0}, "emitted_light_eV": {"HSE06": 0.1, "DD-r²SCAN": 0.52, "HISS": 0.15}, "absorbed_light_that_frees_the_carrier_eV": {"HSE06": 1.03, "DD-r²SCAN": 1.49, "HISS": 1.12, "r²SCAN": 0.95}, "doubts_on_the_cross_section": "The coupling along the line is very weak, as it is where symmetry forbids it, so other vibrations, or a band just past the edge, may carry the capture.", "direct_multiphonon_cross_section_at_300_K_cm²": {"HSE06": 4e-19, "DD-r²SCAN": 5.3e-20, "HISS": 3.1e-19, "r²SCAN": 4.2e-19}, "its_range_among_the_hybrids_in_decades": 0.9, "in_HSE06": {"coupling_eV_per_u½Å": 0.0006, "coupling_taken_at": "Ta_i(-1)", "Sommerfeld_factor_at_300_K": 1.0, "coefficient_at_300_K_cm³_per_s": 5.6e-12, "cross_section_cm²": {"150 K": 5.7e-19, "450 K": 3.3e-19}, "its_activation_energy_near_300_K_eV": -0.01}}, "hole_capture": {"reaction": "Ta_i(-1) + h⁺ → Ta_i(0)", "centre": "attractive", "energy_released_eV": {"HSE06": 5.22, "DD-r²SCAN": 5.96, "HISS": 6.0, "r²SCAN": 4.51}, "barrier_on_the_curves_eV": {"HSE06": "over 2.5", "DD-r²SCAN": "over 2.5", "HISS": "over 2.5", "r²SCAN": "over 2.5"}, "Marcus's_barrier_eV": {"HSE06": "over 2.5", "DD-r²SCAN": "over 2.5", "HISS": "over 2.5", "r²SCAN": "over 2.5"}, "emitted_light_eV": {"HSE06": 4.74, "DD-r²SCAN": 5.47, "HISS": 5.5, "r²SCAN": 4.04}, "its_width_at_0_K_eV": {"HSE06": 0.5, "DD-r²SCAN": 0.51, "HISS": 0.52, "r²SCAN": 0.5}, "absorbed_light_that_frees_the_carrier_eV": {"HSE06": 5.67, "DD-r²SCAN": 6.44, "HISS": 6.47, "r²SCAN": 4.95}, "doubts_on_the_cross_section": "In HSE06 the capture releases over three times its relaxation energy, where one vibration gives far too little, and other routes usually take over. An attractive centre often captures much faster through its hydrogen-like states.", "direct_multiphonon_cross_section_at_300_K_cm²": {"HSE06": "under 1e-24", "DD-r²SCAN": "under 1e-24", "HISS": "under 1e-24", "r²SCAN": "under 1e-24"}, "in_HSE06": {"coupling_eV_per_u½Å": 0.046, "coupling_taken_at": "Ta_i(0)", "Sommerfeld_factor_at_300_K": 21.0}}, "agreement_between_methods": {"the_level_lies": {"in the gap's upper half": "HSE06, DD-r²SCAN, HISS and r²SCAN"}, "the_lower_barrier_on_the_curves_is": {"the electron's": "HSE06, DD-r²SCAN, HISS and r²SCAN"}, "the_electron's_capture_is": {"inverted": "HSE06, DD-r²SCAN, HISS and r²SCAN"}, "the_hole's_capture_is": {"inverted": "HSE06, DD-r²SCAN, HISS and r²SCAN"}, "range_of_λ_among_the_hybrids_as_percent_of_its_mean": 4}, "atoms_in_HSE06": {"orbital_that_takes_the_carrier": "By Löwdin's projections at x = 0.5 and one k-point, which can make like atoms differ, it has 80% on Ta1 (mostly d), and 2% on the half of the atoms that is furthest from the defect.", "bonds_and_near_distances_that_change_most_Å_from_0_to_-1": ["N5–Ta1 2.439 → 2.466", "N6–Ta1 2.440 → 2.466", "N3–Ta1 2.439 → 2.465", "N1–Ta1 2.439 → 2.465", "N2–Ta1 2.439 → 2.464", "N4–Ta1 2.439 → 2.465"], "columns": "atom | place at x = 0, in Å from the defect's middle | move to x = 1, in Å | moments at x = 0 and 1, in μB | Bader charges likewise", "nearest_atoms": ["Ta1 | 0.00 0.00 0.00 | 0.00 0.00 0.00 | 0.72 0.00 | 0.70 0.33", "N1 | -1.35 -1.89 -0.75 | -0.01 -0.03 0.01 | 0.01 0.00 | -2.42 -2.44", "N2 | 0.96 -2.11 0.75 | 0.02 -0.03 -0.01 | 0.01 0.00 | -2.42 -2.44", "N3 | -0.96 2.11 -0.75 | -0.02 0.03 0.01 | 0.01 0.00 | -2.42 -2.44", "N4 | 1.35 1.89 0.75 | 0.01 0.03 -0.01 | 0.01 0.00 | -2.42 -2.44", "N5 | -2.31 0.23 0.75 | -0.03 0.00 -0.01 | 0.01 0.00 | -2.42 -2.44", "N6 | 2.31 -0.23 -0.75 | 0.03 0.00 0.01 | 0.01 0.00 | -2.42 -2.44", "N7 | -1.06 2.24 2.23 | -0.03 0.05 0.01 | 0.01 0.00 | -2.41 -2.42", "N8 | -2.48 0.20 -2.23 | -0.05 0.00 -0.01 | 0.01 0.00 | -2.41 -2.42", "N9 | 2.48 -0.20 2.23 | 0.05 0.00 0.01 | 0.01 0.00 | -2.41 -2.42"]}, "curves_in_HSE06": {"columns": "x | Q in u½Å | the cell's energy in eV above its own minimum, of Ta_i(0) | of Ta_i(-1). Brackets mark a point that the curve leaves out, as one charge's electrons are changing their state there or before it, and a dash one that wasn't obtained.", "points": ["-3.08 | -2.34 | 2.599 | 3.860", "-2.26 | -1.72 | 1.399 | 2.497", "-1.48 | -1.12 | 0.599 | 1.463", "-0.71 | -0.54 | 0.140 | 0.708", "0.00 | 0.00 | 0.000 | 0.244", "0.25 | 0.19 | 0.017 | 0.138", "0.50 | 0.38 | 0.069 | 0.062", "0.75 | 0.57 | 0.155 | 0.015", "1.00 | 0.76 | 0.275 | 0.000", "1.75 | 1.33 | 0.845 | 0.142", "2.55 | 1.93 | 1.779 | 0.603", "3.35 | 2.54 | 3.070 | 1.403", "4.19 | 3.18 | 4.787 | 2.602"]}, "host_crystal": {"primitive_cell_Å": ["0.0000 0.0000 -2.9061", "3.8027 -6.5865 0.0000", "-7.6055 0.0000 0.0000"], "supercell_matrix": [[0, 2, 1], [0, 1, -1], [-4, -1, 0]], "nearest_image_Å": 13.2, "means_over_directions_in_r²SCAN": {"optical_permittivity": 4.02, "static_permittivity": 7.75, "mean_longitudinal_optical_phonon_meV": 130}, "masses_of_one_band_and_valley_in_HSE06": {"electron": {"density_of_states": 0.71, "harmonic_mean": 0.47}, "hole": {"density_of_states": 1.0, "harmonic_mean": 0.96}}}, "notes_on_the_results": {"notes_with_values_in_HSE06_unless_they_name_another_method": ["This Ta_i(-1) lies 0.02 eV above the lowest that was found at that charge. The level between the two charges' lowest states is at 5.20 eV from the valence band's edge.", "Ta_i(-1) is never the lowest charge (a negative U), by at least 0.23 eV: 0 and -2 are equal at 4.97 eV from the valence band's edge."]}, "run_times": ["HSE06 relaxation and search for lower electronic states in our DFT code, 3 runs (169 atoms): 21 s each on one H100.", "HSE06 in our DFT code: both charges' relaxations, the points of both curves, and the searches for lower electronic states (169 atoms): 136 s on one H100.", "HSE06 relaxation of the perfect supercell, and band edges in the primitive cell, in our DFT code (168 atoms): 27 s on one H200.", "HSE06 electron–phonon couplings with the band edges in our DFT code (169 atoms): 108 s on one H100.", "DD-r²SCAN in our DFT code: both charges' relaxations, the points of both curves, and the searches for lower electronic states (169 atoms): 159 s on one H100.", "DD-r²SCAN relaxation of the perfect supercell, and band edges in the primitive cell, in our DFT code (168 atoms): 17 s on one H200.", "HISS in our DFT code: both charges' relaxations, the points of both curves, and the searches for lower electronic states (169 atoms): 171 s on one H100.", "HISS relaxation of the perfect supercell, and band edges in the primitive cell, in our DFT code (168 atoms): 37 s on one H200.", "r²SCAN in our DFT code: both charges' relaxations, the points of both curves, and the searches for lower electronic states (169 atoms): 1,196 s on 32 vCPUs (Intel Xeon).", "r²SCAN relaxation of the perfect supercell, and band edges in the primitive cell, in our DFT code (168 atoms): 12 s on 32 vCPUs (AMD EPYC)."]}